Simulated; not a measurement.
{"formula": "In2CrWO8", "space_group": "Cmmm", "property": "band gap", "method": {"name": "HSE06, without phonons or spin–orbit coupling, but for the values that name the coupling", "program": "dft", "known_error": "In our tests on 44 magnetic insulators of 3d metals, HSE06 missed the measured gap, mostly an edge of absorption, by 0.7 eV on average, and was usually too wide."}, "notes": ["Whether the gap is direct is judged in the zone of the magnetic cell, which is twice as large as the crystal's primitive cell and folds its bands.", "That is with the moments along c, and is only an estimate, since a magnet's band edges may be other states in the two methods.", "The remaining notes are on the crystal's structure and ground state.", "r²SCAN+U can choose the wrong magnetic order, or give one to a crystal that really has none."], "structure": {"cell": {"a": 6.615, "b": 6.87, "c": 6.182}, "sites": [["In", "4k", 0, 0, 0.2457], ["Cr", "2b", 0.5, 0, 0], ["W", "2c", 0.5, 0, 0.5], ["O", "4g", 0.2231, 0, 0], ["O", "4h", 0.2121, 0, 0.5], ["O", "8n", 0, 0.3202, 0.2596]], "relaxed_in": "r²SCAN+U (U = 1 eV on Cr and 3 eV on W)", "starting_structure": "a calculated one from the Alexandria database"}, "values": {"band_gap_eV": 2.38, "gap_type": "indirect, but nearly direct", "least_direct_gap_eV": 2.41, "band_gap_with_spin_orbit_eV": 2.38, "sizes_of_the_largest_moments_within_atomic_spheres_μB": {"Cr": 1.75}}, "ground_state": {"method": "r²SCAN+U", "program": "dft", "energy_above_hull_meV_per_atom": 73, "band_gap_eV": 0.82, "band_gap_with_spin_orbit_eV": 0.82, "magnetic_order": "antiferromagnetic"}, "notes_on_the_results": {"notes": ["Spin–orbit coupling doesn't change the gap in r²SCAN+U on this structure, and so is taken not to change HSE06's."]}, "run_times": {"this_property": ["HSE06 single point with band energies (24 atoms, 30 k-points, bands at 5 k-points, spin-polarised): 58 s on 16 vCPUs (AMD EPYC)."]}}